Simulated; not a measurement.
{"formula": "Ti5Si3", "space_group": "P6_3/mcm", "property": "relaxed structure and ground state", "method": {"name": "RPBE", "program": "dft", "in_general": "The crystal is relaxed with density functional theory in a plane-wave PAW code, using RPBE, a GGA functional, with spin. DFT starts from a learned potential's guess (PET-MAD or PET-OMat) where that lies near the starting structure, and from the starting structure too where the guess goes far. A few collinear magnetic orders are tried wherever a moment survives, and the relaxation keeps the starting symmetry unless such an order lowers it. All this is at 0 K, for perfectly ordered crystals, without zero-point energy, spin–orbit coupling, a Hubbard U or long-range dispersion forces."}, "values": {"volume_Å3_per_atom": 15.83, "density_g_per_cm3": 4.24, "formation_energy_eV_per_atom": -0.749, "band_gap_eV": 0.0, "magnetic_order": "none"}, "structure": {"cell": {"a": 7.519, "c": 5.172}, "sites": [["Ti", "4d", "1/3", "2/3", 0], ["Ti", "6g", 0.2507, 0, 0.25], ["Si", "6g", 0.6081, 0, 0.25]], "relaxed_in": "RPBE", "starting_structure": "a measured one from the Crystallography Open Database", "before_relaxation": {"space_group": "P6_3/mcm", "cell": {"a": 7.465, "c": 5.162}, "sites": [["Ti", "4d", "1/3", "2/3", 0], ["Ti", "6g", 0.23, 0, 0.25], ["Si", "6g", 0.6, 0, 0.25]]}}, "measured": ["Measured at an unlisted temperature: a = 7.465 Å and c = 5.162 Å (Journal of Metals 3, 772, 1951; COD 1541130). The relaxed volume is 1.6% larger. In the measured cell, the relaxed fractional coordinates put every atom within 0.16 Å of its measured place."], "notes_on_the_results": {"notes": ["Relaxed Ti₅Si₃: space group P6_3/mcm, 16 atoms in the primitive cell, 15.83 Å³ per atom, 4.24 g/cm³", "Neighbours: Ti1 has 8 Ti (2 at 2.59 and 6 at 3.15 Å) and 6 Si at 2.65 Å. Ti2 has 5 Si (2 at 2.58, 1 at 2.69 and 2 at 2.80 Å) and 10 Ti (4 at 3.15, 4 at 3.20 and 2 at 3.26 Å). Si has 9 Ti at 2.58 to 2.80 Å. The shortest Si–Si distance is 3.05 Å.", "Formation energy: −0.749 eV per atom, from hcp Ti (space group P6_3/mmc) and Si (space group Fd-3m).", "Magnetism: no moments. No lower state came from starting with parallel or opposed spins.", "Band gap (RPBE): none, so it is a metal. The density of states at the Fermi level, averaged over about 0.1 eV, is 0.57 per eV per atom."]}, "run_times": {"this_calculation": ["RPBE single point, 10 runs (16 atoms): from 8 s (175 k-points, light settings) to 24 s (175 k-points, spin-polarised, light settings) on 4 vCPUs (Intel Xeon), summing to 2.6 min.", "RPBE single point, 2 runs (32 atoms, 100 k-points, spin-polarised, light settings): 15 to 20 s each on 16 vCPUs (AMD EPYC).", "RPBE relaxation (16 atoms, 200 k-points, 6 steps): 23 s on 4 vCPUs (Intel Xeon).", "RPBE single point with band energies (16 atoms, 216 k-points, bands at 104 k-points): 16 s on 16 vCPUs (AMD EPYC).", "Together these used 26 vCPU-minutes."]}}